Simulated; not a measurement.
{"material": "Cu₃Au(111) on W-ended WC(0001) (tungsten carbide structure)", "family": "metal films on conducting carbides and nitrides", "design": {"metal": "Cu3Au(111)", "substrate": "WC(0001):W"}, "interface": "Cu₃Au(111) on W-ended WC(0001) (tungsten carbide structure)", "metal_structure": "L1₂", "model": "A clean film on a clean face, at 0 K. It is strained to a common cell with at least six of its atoms to a layer, and never to a smaller one or a multiple of that, even where the two lattices match, so it usually meets the face at many different sites. The work of adhesion is the work to part them, or twice the metal's surface energy if that is less. The contact angle follows from it by the Young–Dupré equation.", "method": "r²SCAN+rVV10 with PAW at 450 eV, in the DFT code. The learned potential PET-MAD searched for the face's reconstruction and the film's placing, and DFT relaxed the lowest that it found, with the ceramic's lower half held and the film's outer layers rigid. There is no dipole correction. Each material's crystal and surface energy, and an insulator's band edges, were calculated once beforehand, and aren't among this design's timed runs.", "check_against_measurements": {"summary": "The work of adhesion was compared with published wetting, mostly read at second hand (Samsonov 1980, Xiao 1996, Nicholas 1998, Frage 2002, and others). Nearly all is of liquid drops, whose works were divided by 0.78, the median ratio of the liquids' measured tensions to the calculated surface energies. Only six pairs on these crystals were scored, too few for a verdict. Changes between Ag, Cu, Co and Ni on TiN were 0.89 J/m² off, against 1.68 for predicting none. The one change of substrate was 2.7 J/m² off, against a single doubtful angle for Co on ZrN, so the least change is supported only for a change of metal. On TiN and TiC, Ag, Cu, Co and Sn came out 0.5 to 1.2 J/m² too high. Pairs that reacted in the laboratory or were disputed were left out, though some are allowed here, such as Co on TiC. The angle was not scored, and the height is unchecked. Those six are all on the rock salt structure. Two that were found later, Cu on Mo₂C and Ag on Ti₂SnC, were missed by 0.1 and 0.2 J/m². The second was calculated to wet fully, so its value is just twice silver's surface energy. The other structures are unchecked, as are films of Sb, Bi and compounds.", "properties": {"work of adhesion": {"bar": "missed, with an error in a change of 1.30 J/m² where at most 0.45 was allowed, on 4 independent changes where 8 were needed", "least_change_taken_as_resolved": "1.5 J/m²"}}}, "warnings": ["The film is perfectly ordered, and none of its elements is let gather at a face. Its contact angle is only formal."], "work_of_adhesion_J_per_m2": 3.26, "work_to_part_J_per_m2": 3.84, "work_to_part_before_sides_relax_J_per_m2": 4.21, "work_to_part_by_PET_MAD_J_per_m2": 3.48, "given_back_as_sides_relax_J_per_m2": {"film": 0.31, "ceramic": 0.05}, "contact_angle_degrees": 0, "metal_surface_energy_J_per_m2": 1.63, "ceramic_surface_energy_mean_of_both_faces_J_per_m2": 5.39, "first_layer_above_highest_ceramic_atom_angstrom": 2.25, "first_layer_to_nearest_ceramic_atom": {"Au–W": {"least_angstrom": 2.6, "mean_angstrom": 2.69, "film_atoms": 4, "film_atoms_near_the_least": 4, "near_means_within_angstrom": 0.35}, "Au–C": {"least_angstrom": 3.68, "mean_angstrom": 3.79, "film_atoms": 4, "film_atoms_near_the_least": 4, "near_means_within_angstrom": 0.35}, "Cu–W": {"least_angstrom": 2.47, "mean_angstrom": 2.61, "film_atoms": 12, "film_atoms_near_the_least": 12, "near_means_within_angstrom": 0.35}, "Cu–C": {"least_angstrom": 3.54, "mean_angstrom": 3.75, "film_atoms": 12, "film_atoms_near_the_least": 9, "near_means_within_angstrom": 0.35}}, "in_the_top_angstrom_of_a_cell_of_the_bare_face": "1 W", "area_angstrom2": 95.1, "film_principal_strains": [-0.0028, -0.0028], "angle_as_laid_between_film_shortest_in_plane_bond_and_face_shortest_repeat_degrees": 13.9, "k_mesh": [3, 3, 1], "crystals": ["Cu₃Au is indexed in Pm-3m, with a = 3.716 Å, as DFT relaxed it. It started from the Crystallography Open Database's entry 9013496, which PET-MAD relaxed first."], "structure_relaxed_by_PET_MAD": {"cell_angstrom": [[-10.173, 2.517, 0.0], [-7.267, -7.552, 0.0], [0.0, 0.0, 26.649]], "elements": ["W", "W", "W", "W", "W", "W", "W", "W", "W", "W", "W", "W", "W", "C", "C", "C", "C", "C", "C", "C", "C", "C", "C", "C", "C", "C", "W", "W", "W", "W", "W", "W", "W", "W", "W", "W", "W", "W", "W", "C", "C", "C", "C", "C", "C", "C", "C", "C", "C", "C", "C", "C", "W", "W", "W", "W", "W", "W", "W", "W", "W", "W", "W", "W", "W", "C", "C", "C", "C", "C", "C", "C", "C", "C", "C", "C", "C", "C", "Cu", "Cu", "Cu", "Cu", "Cu", "Cu", "Cu", "Cu", "Cu", "Cu", "Cu", "Cu", "Au", "Au", "Au", "Au", "Cu", "Cu", "Cu", "Cu", "Cu", "Cu", "Cu", "Cu", "Cu", "Cu", "Cu", "Cu", "Au", "Au", "Au", "Au", "Cu", "Cu", "Cu", "Cu", "Cu", "Cu", "Cu", "Cu", "Cu", "Cu", "Cu", "Cu", "Au", "Au", "Au", "Au", "Cu", "Cu", "Cu", "Cu", "Cu", "Cu", "Cu", "Cu", "Cu", "Cu", "Cu", "Cu", "Au", "Au", "Au", "Au"], "positions_angstrom": [[-14.491, -5.011, 12.312], [-13.065, -2.487, 12.29], [-11.599, -0.012, 12.292], [-11.648, -5.053, 12.29], [-10.215, -2.538, 12.275], [-8.692, -0.011, 12.312], [-8.792, -5.105, 12.304], [-7.312, -2.528, 12.309], [-5.811, -0.007, 12.294], [-5.826, -4.961, 12.336], [-4.364, -2.453, 12.297], [-2.895, -0.033, 12.317], [-7.17, -7.6, 12.293], [-7.267, 0.846, 10.902], [-13.077, -4.175, 10.892], [-11.628, -1.675, 10.881], [-4.348, 0.826, 10.896], [-10.183, -4.209, 10.896], [-8.733, -1.686, 10.893], [-8.7, -6.738, 10.907], [-7.289, -4.208, 10.922], [-5.834, -1.688, 10.906], [-15.972, -4.17, 10.922], [-4.369, -4.183, 10.911], [-2.896, -1.683, 10.895], [-10.158, 0.828, 10.898], [-14.531, -5.027, 9.478], [-13.085, -2.513, 9.471], [-11.623, 0.001, 9.468], [-11.627, -5.038, 9.47], [-10.175, -2.522, 9.466], [-8.716, -0.0, 9.474], [-8.72, -5.042, 9.48], [-7.274, -2.523, 9.479], [-5.815, -0.001, 9.474], [-5.817, -5.031, 9.485], [-4.364, -2.516, 9.475], [-2.9, -0.005, 9.476], [0.008, 0.001, 9.477], [-7.267, 0.839, 8.089], [-13.08, -4.196, 8.089], [-11.627, -1.678, 8.089], [-4.36, 0.839, 8.089], [-10.173, -4.196, 8.089], [-8.72, -1.678, 8.089], [-8.72, -6.713, 8.089], [-7.267, -4.196, 8.089], [-5.813, -1.678, 8.089], [-15.987, -4.196, 8.089], [-4.36, -4.196, 8.089], [-2.907, -1.678, 8.089], [-10.173, 0.839, 8.089], [-14.537, -5.033, 6.59], [-13.083, -2.516, 6.59], [-11.63, 0.001, 6.59], [-11.63, -5.033, 6.59], [-10.177, -2.516, 6.59], [-8.723, 0.001, 6.59], [-8.723, -5.033, 6.59], [-7.27, -2.516, 6.59], [-5.817, 0.001, 6.59], [-5.817, -5.033, 6.59], [-4.363, -2.516, 6.59], [-2.91, 0.001, 6.59], [-7.27, -7.551, 6.59], [-7.273, 0.84, 5.5], [-13.087, -4.195, 5.5], [-11.633, -1.677, 5.5], [-4.367, 0.84, 5.5], [-10.18, -4.195, 5.5], [-8.727, -1.677, 5.5], [-8.727, -6.712, 5.5], [-7.273, -4.195, 5.5], [-5.82, -1.677, 5.5], [-15.993, -4.195, 5.5], [-4.367, -4.195, 5.5], [-2.913, -1.677, 5.5], [-10.18, 0.84, 5.5], [-15.922, -3.179, 14.823], [-19.782, -6.641, 14.562], [-21.011, -1.426, 14.534], [-24.631, -5.377, 14.597], [-15.507, -5.566, 14.608], [-18.885, -9.134, 14.508], [-20.415, -3.752, 14.633], [-23.772, -7.776, 14.704], [-13.53, -3.664, 14.591], [-17.349, -7.196, 14.576], [-18.211, -1.977, 14.611], [-22.119, -5.97, 14.564], [-18.09, -4.621, 14.769], [-21.43, -8.742, 14.656], [-22.947, -3.495, 14.672], [-26.427, -7.11, 14.647], [-18.954, -3.621, 16.919], [-22.462, -7.485, 16.845], [-13.884, -4.978, 16.824], [-17.489, -8.745, 16.794], [-18.226, -6.232, 16.827], [-14.532, -2.473, 16.879], [-23.282, -4.969, 16.827], [-19.621, -1.147, 16.769], [-16.465, -4.401, 16.905], [-19.995, -8.094, 16.777], [-21.504, -3.037, 16.842], [-25.058, -6.862, 16.849], [-20.731, -5.54, 16.79], [-17.044, -1.806, 16.867], [-15.68, -6.902, 16.814], [-12.016, -3.068, 16.766], [-16.743, -5.794, 19.004], [-20.377, -9.57, 19.004], [-21.83, -4.536, 19.004], [-25.463, -8.312, 19.004], [-17.47, -3.277, 19.004], [-21.103, -7.053, 19.004], [-22.557, -2.018, 19.004], [-26.19, -5.794, 19.004], [-19.287, -5.165, 19.004], [-22.92, -8.941, 19.004], [-24.373, -3.906, 19.004], [-28.007, -7.682, 19.004], [-14.927, -3.906, 19.004], [-18.56, -7.682, 19.004], [-20.013, -2.648, 19.004], [-23.647, -6.424, 19.004], [-16.017, -2.858, 21.149], [-19.65, -6.634, 21.149], [-21.103, -1.599, 21.149], [-24.737, -5.375, 21.149], [-15.29, -5.375, 21.149], [-18.923, -9.151, 21.149], [-20.377, -4.116, 21.149], [-24.01, -7.892, 21.149], [-13.473, -3.487, 21.149], [-17.107, -7.263, 21.149], [-18.56, -2.228, 21.149], [-22.193, -6.004, 21.149], [-17.833, -4.746, 21.149], [-21.467, -8.521, 21.149], [-22.92, -3.487, 21.149], [-26.553, -7.263, 21.149]]}, "structure_relaxed_by_DFT": {"cell_angstrom": [[-10.173, 2.517, 0.0], [-7.267, -7.552, 0.0], [0.0, 0.0, 26.649]], "elements": ["W", "W", "W", "W", "W", "W", "W", "W", "W", "W", "W", "W", "W", "C", "C", "C", "C", "C", "C", "C", "C", "C", "C", "C", "C", "C", "W", "W", "W", "W", "W", "W", "W", "W", "W", "W", "W", "W", "W", "C", "C", "C", "C", "C", "C", "C", "C", "C", "C", "C", "C", "C", "W", "W", "W", "W", "W", "W", "W", "W", "W", "W", "W", "W", "W", "C", "C", "C", "C", "C", "C", "C", "C", "C", "C", "C", "C", "C", "Cu", "Cu", "Cu", "Cu", "Cu", "Cu", "Cu", "Cu", "Cu", "Cu", "Cu", "Cu", "Au", "Au", "Au", "Au", "Cu", "Cu", "Cu", "Cu", "Cu", "Cu", "Cu", "Cu", "Cu", "Cu", "Cu", "Cu", "Au", "Au", "Au", "Au", "Cu", "Cu", "Cu", "Cu", "Cu", "Cu", "Cu", "Cu", "Cu", "Cu", "Cu", "Cu", "Au", "Au", "Au", "Au", "Cu", "Cu", "Cu", "Cu", "Cu", "Cu", "Cu", "Cu", "Cu", "Cu", "Cu", "Cu", "Au", "Au", "Au", "Au"], "positions_angstrom": [[-14.501, -5.008, 12.283], [-13.074, -2.476, 12.26], [-11.602, -0.012, 12.259], [-11.66, -5.031, 12.27], [-10.232, -2.543, 12.247], [-8.71, -0.021, 12.291], [-8.812, -5.091, 12.273], [-7.311, -2.539, 12.287], [-5.822, -0.013, 12.276], [-5.831, -4.972, 12.306], [-4.357, -2.441, 12.274], [-2.895, -0.028, 12.297], [-7.166, -7.617, 12.265], [-7.266, 0.845, 10.92], [-13.078, -4.171, 10.898], [-11.632, -1.674, 10.885], [-4.357, 0.829, 10.921], [-10.192, -4.206, 10.895], [-8.739, -1.689, 10.913], [-8.697, -6.745, 10.926], [-7.3, -4.209, 10.934], [-5.837, -1.682, 10.914], [-15.97, -4.167, 10.929], [-4.373, -4.171, 10.927], [-2.895, -1.682, 10.903], [-10.159, 0.824, 10.9], [-14.533, -5.028, 9.467], [-13.087, -2.512, 9.458], [-11.626, 0.001, 9.456], [-11.63, -5.038, 9.46], [-10.177, -2.52, 9.454], [-8.717, -0.002, 9.465], [-8.722, -5.044, 9.467], [-7.276, -2.522, 9.468], [-5.817, -0.001, 9.465], [-5.819, -5.029, 9.474], [-4.366, -2.515, 9.464], [-2.903, -0.004, 9.469], [0.007, 0.0, 9.465], [-7.267, 0.839, 8.089], [-13.08, -4.196, 8.089], [-11.627, -1.678, 8.089], [-4.36, 0.839, 8.089], [-10.173, -4.196, 8.089], [-8.72, -1.678, 8.089], [-8.72, -6.713, 8.089], [-7.267, -4.196, 8.089], [-5.813, -1.678, 8.089], [-15.987, -4.196, 8.089], [-4.36, -4.196, 8.089], [-2.907, -1.678, 8.089], [-10.173, 0.839, 8.089], [-14.537, -5.033, 6.59], [-13.083, -2.516, 6.59], [-11.63, 0.001, 6.59], [-11.63, -5.033, 6.59], [-10.177, -2.516, 6.59], [-8.723, 0.001, 6.59], [-8.723, -5.033, 6.59], [-7.27, -2.516, 6.59], [-5.817, 0.001, 6.59], [-5.817, -5.033, 6.59], [-4.363, -2.516, 6.59], [-2.91, 0.001, 6.59], [-7.27, -7.551, 6.59], [-7.273, 0.84, 5.5], [-13.087, -4.195, 5.5], [-11.633, -1.677, 5.5], [-4.367, 0.84, 5.5], [-10.18, -4.195, 5.5], [-8.727, -1.677, 5.5], [-8.727, -6.712, 5.5], [-7.273, -4.195, 5.5], [-5.82, -1.677, 5.5], [-15.993, -4.195, 5.5], [-4.367, -4.195, 5.5], [-2.913, -1.677, 5.5], [-10.18, 0.84, 5.5], [-15.841, -3.259, 14.748], [-19.809, -6.654, 14.494], [-20.883, -1.46, 14.479], [-24.64, -5.34, 14.554], [-15.533, -5.601, 14.536], [-18.883, -9.164, 14.423], [-20.472, -3.807, 14.592], [-23.705, -7.623, 14.662], [-13.424, -3.667, 14.51], [-17.391, -7.161, 14.503], [-17.991, -1.894, 14.428], [-22.078, -5.912, 14.516], [-18.134, -4.552, 14.681], [-21.451, -8.791, 14.583], [-22.959, -3.494, 14.638], [-26.41, -7.071, 14.568], [-18.949, -3.599, 16.837], [-22.439, -7.478, 16.77], [-13.901, -4.965, 16.736], [-17.49, -8.742, 16.702], [-18.223, -6.216, 16.724], [-14.518, -2.47, 16.805], [-23.278, -4.971, 16.758], [-19.593, -1.147, 16.664], [-16.472, -4.399, 16.808], [-19.982, -8.093, 16.674], [-21.508, -3.03, 16.777], [-25.051, -6.857, 16.763], [-20.716, -5.53, 16.719], [-17.024, -1.799, 16.756], [-15.688, -6.9, 16.737], [-12.0, -3.071, 16.668], [-16.744, -5.79, 18.894], [-20.377, -9.566, 18.894], [-21.831, -4.531, 18.894], [-25.464, -8.307, 18.894], [-17.471, -3.273, 18.894], [-21.104, -7.049, 18.894], [-22.557, -2.014, 18.894], [-26.191, -5.79, 18.894], [-19.287, -5.161, 18.894], [-22.921, -8.937, 18.894], [-24.374, -3.902, 18.894], [-28.008, -7.678, 18.894], [-14.927, -3.902, 18.894], [-18.561, -7.678, 18.894], [-20.014, -2.643, 18.894], [-23.647, -6.419, 18.894], [-16.017, -2.853, 21.039], [-19.651, -6.629, 21.039], [-21.104, -1.594, 21.039], [-24.737, -5.37, 21.039], [-15.291, -5.37, 21.039], [-18.924, -9.146, 21.039], [-20.377, -4.112, 21.039], [-24.011, -7.888, 21.039], [-13.474, -3.482, 21.039], [-17.107, -7.258, 21.039], [-18.561, -2.224, 21.039], [-22.194, -6.0, 21.039], [-17.834, -4.741, 21.039], [-21.467, -8.517, 21.039], [-22.921, -3.482, 21.039], [-26.554, -7.258, 21.039]]}, "work_of_adhesion_is_capped": "The calculated work to part is larger than the metal's own work of cohesion, so the work of adhesion is the latter. The work to part is the interface's, and a margin of under about 0.1 J/m² doesn't settle which would break first.", "run_times": ["search of a film's placings with PET-MAD (142 atoms): 99 s on 16 vCPUs (AMD EPYC).", "r²SCAN+rVV10 relaxation of a slab, 5 runs (64 to 142 atoms): 101 to 821 s each on 16 vCPUs (AMD EPYC, Intel Xeon)."]}